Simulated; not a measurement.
{"formula": "NaSrCdF6", "space_group": "P312", "property": "band gap", "method": {"name": "HSE06, without phonons or spin–orbit coupling", "program": "The DFT code, with its own PAW data", "known_error": "We have no test on such magnets, and in our tests on 44 magnetic insulators of 3d metals HSE06 missed the measured gap by 0.7 eV on average."}, "notes": ["The remaining notes are on the crystal's structure and ground state.", "Without a U, r²SCAN can turn an insulating oxide or halide with moments into a metal.", "r²SCAN can give a metal moments that are too large, or that the real one lacks, and can choose the wrong order."], "caution": "The crystal's structure or ground state is in some doubt; see the notes after the results.", "structure": {"cell": {"a": 5.69, "c": 5.175}, "sites": [["Na", "1a", 0, 0, 0], ["Sr", "1d", "1/3", "2/3", 0.5], ["Cd", "1e", "2/3", "1/3", 0], ["F", "6l", 0.3507, 0.0234, 0.7722]], "relaxed_in": "r²SCAN", "starting_structure": "a calculated one from the Alexandria database"}, "values": {"band_gap_eV": 0.42, "gap_type": null, "least_direct_gap_eV": null, "sizes_of_the_largest_moments_within_atomic_spheres_μB": {"Cd": 0.22, "F": 0.14}}, "ground_state": {"method": "r²SCAN", "program": "dft", "energy_above_hull_meV_per_atom": 99, "band_gap_eV": 0.0, "magnetic_order": "ferromagnetic"}, "notes_on_the_results": {"notes": ["By itself the majority spin has a gap of 7.99 eV, and the minority spin one of 0.42.", "The band edges were sought over the whole zone, but the least direct gap wasn't.", "HSE06's state is the lowest that the DFT code found in a search among other orbitals, spin states and valences, in the ground state's cell and magnetic order.", "It lies 14 meV per atom below the state that HSE06 reaches without a search, which has no gap.", "Its orbitals appear to be complex ones, which carry currents even without spin–orbit coupling, since the DFT code gave up the symmetry between k and −k for them.", "Exact exchange can favour those in a structure that is held symmetric, whereas a distortion might favour real orbitals, with another gap.", "The search can miss a lower state, and doesn't try orders of the charges or orbitals that need a larger cell.", "The gap is from a k-mesh of 150 points, and changes by under 1% on one of 392.", "The remaining notes are on the crystal's structure and ground state.", "The Cd ions lie on a symmetry axis and, by a rough count from the net moment, may have their d level partly filled. Uniform strains that split it led to no clearly lower state, but no run started from a Jahn–Teller distortion that alternates from ion to ion. So r²SCAN could have missed a gap that needs such a distortion, or an order of the orbitals or charges."]}, "run_times": {"this_property": ["HSE06 single point (9 atoms, 150 k-points, spin-polarised): 58 s on 16 vCPUs (Intel Xeon).", "HSE06 search for a lower state of the electrons (9 atoms, 150 k-points, spin-polarised): 11 min on 16 vCPUs (Intel Xeon).", "HSE06 single point with a search for the band edges (9 atoms, 150 k-points, spin-polarised): 4.8 min on 16 vCPUs (Intel Xeon).", "HSE06 single point with a search for the band edges, on a denser k-mesh (9 atoms, 392 k-points, spin-polarised): 8.7 min on 16 vCPUs (Intel Xeon).", "Together these used 6.8 vCPU-hours."]}}